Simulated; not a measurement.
{"formula": "Gd2GeO5", "space_group": "Pnma", "property": "infrared spectrum", "method": {"name": "r²SCAN, from the harmonic vibrations at Γ and the Born charges, with those charges from Berry phases, and with the electronic permittivity in HSE06", "program": "dft", "known_error": "In our tests of r²SCAN on 200 measured infrared and Raman lines of 41 crystals, half of the frequencies were within 1.6% and nine in ten within 7%, soft ones worst, but no intensity was compared with a measurement; none of those tests was on a magnet."}, "notes": ["By symmetry, the optical modes are 16Ag + 8B1g + 16B2g + 8B3g, seen in Raman spectra alone; 15B1u + 7B2u + 15B3u, seen in infrared spectra alone; and 8Au, seen in neither.", "Only a few kinds of bond are examined in naming a mode's motion, so it may also stretch others.", "The magnetic order has less symmetry than the atoms, and the modes are averaged over its domains, so any splitting that it causes is left out.", "The lines are at their harmonic, transverse frequencies. Stability away from Γ wasn't calculated. Intensities are areas, averaged over directions and for a mole of the formula as it's written. A relative one has the largest as 100, and is null where symmetry forbids the line. Brackets give the direction of the field that is absorbed. Only the main shares of the kinetic energy are given.", "The remaining notes are on the crystal's structure and ground state.", "The gap in r²SCAN is typically 20 to 30% too narrow, by our tests.", "r²SCAN can choose the wrong magnetic order, or give one to a crystal that really has none."], "caution": "Some of these results are doubtful; see the notes after them.", "values": {"infrared_active_lines": 37, "strongest_line_cm-1": 275, "its_intensity_km_per_mol": 1690, "total_intensity_km_per_mol": 6171, "highest_polar_longitudinal_frequency_cm-1": 831, "lines": [{"frequency_cm-1": 69, "symmetry": "B2g", "relative_intensity": null, "raman_active": true, "kinetic_energy": "Gd 74%, O 18%"}, {"frequency_cm-1": 70, "symmetry": "Ag", "relative_intensity": null, "raman_active": true, "kinetic_energy": "Gd 56%, Ge 28%, O 16%"}, {"frequency_cm-1": 75, "symmetry": "Ag", "relative_intensity": null, "raman_active": true, "kinetic_energy": "Gd 75%"}, {"frequency_cm-1": 82, "symmetry": "B1g", "relative_intensity": null, "raman_active": true, "kinetic_energy": "Gd 61%, Ge 29%"}, {"frequency_cm-1": 82, "symmetry": "Au", "relative_intensity": null, "raman_active": false, "kinetic_energy": "Gd 84%"}, {"frequency_cm-1": 88, "symmetry": "B1u (∥ c)", "relative_intensity": 0, "raman_active": false, "kinetic_energy": "Gd 84%"}, {"frequency_cm-1": 92, "symmetry": "B3g", "relative_intensity": null, "raman_active": true, "kinetic_energy": "Gd 76%"}, {"frequency_cm-1": 94, "symmetry": "B3u (∥ a)", "relative_intensity": 0, "raman_active": false, "kinetic_energy": "Gd 93%"}, {"frequency_cm-1": 103, "symmetry": "Ag", "relative_intensity": null, "raman_active": true, "kinetic_energy": "Gd 90%"}, {"frequency_cm-1": 106, "symmetry": "Au", "relative_intensity": null, "raman_active": false, "kinetic_energy": "Gd 95%"}, {"frequency_cm-1": 107, "symmetry": "B1g", "relative_intensity": null, "raman_active": true, "kinetic_energy": "Gd 92%"}, {"frequency_cm-1": 108, "symmetry": "B2u (∥ b)", "relative_intensity": 0, "raman_active": false, "kinetic_energy": "Gd 89%"}, {"frequency_cm-1": 110, "symmetry": "B3g", "relative_intensity": null, "raman_active": true, "kinetic_energy": "Gd 86%"}, {"frequency_cm-1": 115, "symmetry": "B3u (∥ a)", "relative_intensity": 0, "raman_active": false, "kinetic_energy": "Gd 69%, Ge 16%"}, {"frequency_cm-1": 117, "symmetry": "B1u (∥ c)", "relative_intensity": 2, "raman_active": false, "kinetic_energy": "Gd 64%, O 23%"}, {"frequency_cm-1": 126, "symmetry": "B2g", "relative_intensity": null, "raman_active": true, "kinetic_energy": "Gd 90%"}, {"frequency_cm-1": 131, "symmetry": "Au", "relative_intensity": null, "raman_active": false, "kinetic_energy": "Ge 87%"}, {"frequency_cm-1": 134, "symmetry": "B3g", "relative_intensity": null, "raman_active": true, "kinetic_energy": "Ge 70%, Gd 28%"}, {"frequency_cm-1": 138, "symmetry": "B3u (∥ a)", "relative_intensity": 0, "raman_active": false, "kinetic_energy": "Gd 65%, O 27%"}, {"frequency_cm-1": 141, "symmetry": "B2u (∥ b)", "relative_intensity": 3, "raman_active": false, "kinetic_energy": "Ge 72%, Gd 27%"}, {"frequency_cm-1": 145, "symmetry": "B2g", "relative_intensity": null, "raman_active": true, "kinetic_energy": "Gd 63%, O 19%, Ge 17%"}, {"frequency_cm-1": 146, "symmetry": "B1g", "relative_intensity": null, "raman_active": true, "kinetic_energy": "Ge 62%, Gd 38%"}, {"frequency_cm-1": 154, "symmetry": "Ag", "relative_intensity": null, "raman_active": true, "kinetic_energy": "O 42%, Gd 38%, Ge 20%"}, {"frequency_cm-1": 159, "symmetry": "B2g", "relative_intensity": null, "raman_active": true, "kinetic_energy": "Gd 83%"}, {"frequency_cm-1": 164, "symmetry": "B1u (∥ c)", "relative_intensity": 0, "raman_active": false, "kinetic_energy": "Gd 87%"}, {"frequency_cm-1": 180, "symmetry": "B3u (∥ a)", "relative_intensity": 6, "raman_active": false, "kinetic_energy": "Gd 54%, O 29%, Ge 17%"}, {"frequency_cm-1": 183, "symmetry": "B1u (∥ c)", "relative_intensity": 11, "raman_active": false, "kinetic_energy": "Gd 46%, O 33%, Ge 21%"}, {"frequency_cm-1": 188, "symmetry": "Ag", "relative_intensity": null, "raman_active": true, "kinetic_energy": "Gd 66%, Ge 18%, O 16%"}, {"frequency_cm-1": 196, "symmetry": "B2g", "relative_intensity": null, "raman_active": true, "kinetic_energy": "Gd 47%, Ge 34%, O 20%"}, {"frequency_cm-1": 210, "symmetry": "B1u (∥ c)", "relative_intensity": 3, "raman_active": false, "kinetic_energy": "O 53%, Ge 29%, Gd 17%"}, {"frequency_cm-1": 217, "symmetry": "B2g", "relative_intensity": null, "raman_active": true, "kinetic_energy": "Ge 42%, O 42%, Gd 16%"}, {"frequency_cm-1": 218, "symmetry": "B3u (∥ a)", "relative_intensity": 11, "raman_active": false, "kinetic_energy": "Ge 43%, O 33%, Gd 23%"}, {"frequency_cm-1": 226, "symmetry": "Ag", "relative_intensity": null, "raman_active": true, "kinetic_energy": "O 69%, Gd 21%"}, {"frequency_cm-1": 232, "symmetry": "B1u (∥ c)", "relative_intensity": 0, "raman_active": false, "kinetic_energy": "O 54%, Ge 29%, Gd 17%"}, {"frequency_cm-1": 236, "symmetry": "Ag", "relative_intensity": null, "raman_active": true, "kinetic_energy": "Gd 39%, O 36%, Ge 25%"}, {"frequency_cm-1": 237, "symmetry": "B2g", "relative_intensity": null, "raman_active": true, "kinetic_energy": "O 80%"}, {"frequency_cm-1": 247, "symmetry": "B3u (∥ a)", "relative_intensity": 4, "raman_active": false, "kinetic_energy": "O 70%, Ge 18%"}, {"frequency_cm-1": 258, "symmetry": "Ag", "relative_intensity": null, "raman_active": true, "kinetic_energy": "O 88%"}, {"frequency_cm-1": 275, "symmetry": "B2u (∥ b)", "relative_intensity": 100, "raman_active": false, "kinetic_energy": "O 86%"}, {"frequency_cm-1": 280, "symmetry": "Au", "relative_intensity": null, "raman_active": false, "kinetic_energy": "O 94%"}, {"frequency_cm-1": 281, "symmetry": "B2g", "relative_intensity": null, "raman_active": true, "kinetic_energy": "O 73%, Ge 21%"}, {"frequency_cm-1": 283, "symmetry": "B3u (∥ a)", "relative_intensity": 16, "raman_active": false, "kinetic_energy": "O 97%"}, {"frequency_cm-1": 289, "symmetry": "B3g", "relative_intensity": null, "raman_active": true, "kinetic_energy": "O 92%"}, {"frequency_cm-1": 297, "symmetry": "B2u (∥ b)", "relative_intensity": 31, "raman_active": false, "kinetic_energy": "O 94%"}, {"frequency_cm-1": 298, "symmetry": "B1u (∥ c)", "relative_intensity": 2, "raman_active": false, "kinetic_energy": "O 95%"}, {"frequency_cm-1": 305, "symmetry": "B1g", "relative_intensity": null, "raman_active": true, "kinetic_energy": "O 93%"}, {"frequency_cm-1": 316, "symmetry": "Au", "relative_intensity": null, "raman_active": false, "kinetic_energy": "O 95%", "motion": "stretches Ge–O"}, {"frequency_cm-1": 317, "symmetry": "B1u (∥ c)", "relative_intensity": 24, "raman_active": false, "kinetic_energy": "O 89%"}, {"frequency_cm-1": 332, "symmetry": "B1g", "relative_intensity": null, "raman_active": true, "kinetic_energy": "O 96%"}, {"frequency_cm-1": 342, "symmetry": "B3g", "relative_intensity": null, "raman_active": true, "kinetic_energy": "O 97%"}, {"frequency_cm-1": 347, "symmetry": "B3u (∥ a)", "relative_intensity": 15, "raman_active": false, "kinetic_energy": "O 81%, Ge 16%"}, {"frequency_cm-1": 355, "symmetry": "B3u (∥ a)", "relative_intensity": 0, "raman_active": false, "kinetic_energy": "O 90%"}, {"frequency_cm-1": 358, "symmetry": "Au", "relative_intensity": null, "raman_active": false, "kinetic_energy": "O 96%"}, {"frequency_cm-1": 359, "symmetry": "B3g", "relative_intensity": null, "raman_active": true, "kinetic_energy": "O 98%"}, {"frequency_cm-1": 365, "symmetry": "B2u (∥ b)", "relative_intensity": 1, "raman_active": false, "kinetic_energy": "O 99%"}, {"frequency_cm-1": 368, "symmetry": "B2g", "relative_intensity": null, "raman_active": true, "kinetic_energy": "O 93%"}, {"frequency_cm-1": 373, "symmetry": "Ag", "relative_intensity": null, "raman_active": true, "kinetic_energy": "O 96%"}, {"frequency_cm-1": 375, "symmetry": "B1g", "relative_intensity": null, "raman_active": true, "kinetic_energy": "O 100%"}, {"frequency_cm-1": 383, "symmetry": "B2g", "relative_intensity": null, "raman_active": true, "kinetic_energy": "O 99%"}, {"frequency_cm-1": 385, "symmetry": "Ag", "relative_intensity": null, "raman_active": true, "kinetic_energy": "O 99%"}, {"frequency_cm-1": 385, "symmetry": "B1u (∥ c)", "relative_intensity": 8, "raman_active": false, "kinetic_energy": "O 81%, Ge 16%"}, {"frequency_cm-1": 395, "symmetry": "B3u (∥ a)", "relative_intensity": 24, "raman_active": false, "kinetic_energy": "O 86%"}, {"frequency_cm-1": 424, "symmetry": "B1u (∥ c)", "relative_intensity": 28, "raman_active": false, "kinetic_energy": "O 73%, Ge 27%"}, {"frequency_cm-1": 426, "symmetry": "Ag", "relative_intensity": null, "raman_active": true, "kinetic_energy": "O 74%, Ge 26%"}, {"frequency_cm-1": 437, "symmetry": "B2g", "relative_intensity": null, "raman_active": true, "kinetic_energy": "O 86%"}, {"frequency_cm-1": 445, "symmetry": "Ag", "relative_intensity": null, "raman_active": true, "kinetic_energy": "O 77%, Ge 21%"}, {"frequency_cm-1": 446, "symmetry": "Au", "relative_intensity": null, "raman_active": false, "kinetic_energy": "O 99%"}, {"frequency_cm-1": 447, "symmetry": "B1g", "relative_intensity": null, "raman_active": true, "kinetic_energy": "O 99%"}, {"frequency_cm-1": 460, "symmetry": "B3g", "relative_intensity": null, "raman_active": true, "kinetic_energy": "O 99%"}, {"frequency_cm-1": 460, "symmetry": "B2u (∥ b)", "relative_intensity": 1, "raman_active": false, "kinetic_energy": "O 99%"}, {"frequency_cm-1": 473, "symmetry": "B1u (∥ c)", "relative_intensity": 1, "raman_active": false, "kinetic_energy": "O 94%"}, {"frequency_cm-1": 483, "symmetry": "B3u (∥ a)", "relative_intensity": 2, "raman_active": false, "kinetic_energy": "O 90%"}, {"frequency_cm-1": 501, "symmetry": "B2g", "relative_intensity": null, "raman_active": true, "kinetic_energy": "O 95%"}, {"frequency_cm-1": 505, "symmetry": "B1u (∥ c)", "relative_intensity": 2, "raman_active": false, "kinetic_energy": "O 98%"}, {"frequency_cm-1": 509, "symmetry": "Ag", "relative_intensity": null, "raman_active": true, "kinetic_energy": "O 98%"}, {"frequency_cm-1": 523, "symmetry": "B3u (∥ a)", "relative_intensity": 1, "raman_active": false, "kinetic_energy": "O 94%"}, {"frequency_cm-1": 530, "symmetry": "B2g", "relative_intensity": null, "raman_active": true, "kinetic_energy": "O 93%"}, {"frequency_cm-1": 624, "symmetry": "B2u (∥ b)", "relative_intensity": 2, "raman_active": false, "kinetic_energy": "O 100%", "motion": "stretches Ge–O"}, {"frequency_cm-1": 625, "symmetry": "B1g", "relative_intensity": null, "raman_active": true, "kinetic_energy": "O 100%", "motion": "stretches Ge–O"}, {"frequency_cm-1": 626, "symmetry": "B3g", "relative_intensity": null, "raman_active": true, "kinetic_energy": "O 100%", "motion": "stretches Ge–O"}, {"frequency_cm-1": 626, "symmetry": "Au", "relative_intensity": null, "raman_active": false, "kinetic_energy": "O 100%", "motion": "stretches Ge–O"}, {"frequency_cm-1": 632, "symmetry": "Ag", "relative_intensity": null, "raman_active": true, "kinetic_energy": "O 87%", "motion": "stretches Ge–O"}, {"frequency_cm-1": 636, "symmetry": "B3u (∥ a)", "relative_intensity": 15, "raman_active": false, "kinetic_energy": "O 91%", "motion": "stretches Ge–O"}, {"frequency_cm-1": 644, "symmetry": "B1u (∥ c)", "relative_intensity": 29, "raman_active": false, "kinetic_energy": "O 86%", "motion": "stretches Ge–O"}, {"frequency_cm-1": 667, "symmetry": "B2g", "relative_intensity": null, "raman_active": true, "kinetic_energy": "O 93%", "motion": "stretches Ge–O"}, {"frequency_cm-1": 675, "symmetry": "Ag", "relative_intensity": null, "raman_active": true, "kinetic_energy": "O 91%", "motion": "stretches Ge–O"}, {"frequency_cm-1": 692, "symmetry": "B1u (∥ c)", "relative_intensity": 2, "raman_active": false, "kinetic_energy": "O 98%", "motion": "stretches Ge–O"}, {"frequency_cm-1": 714, "symmetry": "B2g", "relative_intensity": null, "raman_active": true, "kinetic_energy": "O 83%, Ge 16%", "motion": "stretches Ge–O"}, {"frequency_cm-1": 717, "symmetry": "B3u (∥ a)", "relative_intensity": 2, "raman_active": false, "kinetic_energy": "O 89%", "motion": "stretches Ge–O"}, {"frequency_cm-1": 776, "symmetry": "Ag", "relative_intensity": null, "raman_active": true, "kinetic_energy": "O 91%", "motion": "stretches Ge–O"}, {"frequency_cm-1": 794, "symmetry": "B3u (∥ a)", "relative_intensity": 16, "raman_active": false, "kinetic_energy": "O 87%", "motion": "stretches Ge–O"}, {"frequency_cm-1": 796, "symmetry": "B2g", "relative_intensity": null, "raman_active": true, "kinetic_energy": "O 88%", "motion": "stretches Ge–O"}, {"frequency_cm-1": 814, "symmetry": "B1u (∥ c)", "relative_intensity": 2, "raman_active": false, "kinetic_energy": "O 86%", "motion": "stretches Ge–O"}]}, "structure": {"cell": {"a": 10.435, "b": 3.758, "c": 11.086}, "sites": [["Gd", "4c", 0.1028, 0.25, 0.2181], ["Gd", "4c", 0.1368, 0.25, 0.5555], ["Ge", "4c", 0.1816, 0.25, 0.8754], ["O", "4c", 0.0186, 0.25, 0.841], ["O", "4c", 0.2232, 0.25, 0.033], ["O", "4c", 0.2652, 0.25, 0.7313], ["O", "4c", 0.268, 0.25, 0.3779], ["O", "4c", 0.4905, 0.25, 0.104]], "relaxed_in": "r²SCAN", "starting_structure": "a guess, made by putting other elements into another crystal's structure, and relaxing or resizing it with learned potentials"}, "ground_state": {"method": "r²SCAN", "program": "dft", "energy_above_hull_meV_per_atom": 7, "magnetic_order": "ferrimagnetic", "kind_of_order_is_decided_in_this_method": false}, "notes_on_the_results": {"notes": ["Those differ slightly, which adds to the error of any difference between the runs, and can by itself fail a check.", "The field's k-mesh was a little too coarse. So HSE06's response is corrected by half of the change that PBEsol shows from that mesh to a converged one, since HSE06's electronic permittivity changed by about that share in our tests. Uncorrected, the mean electronic permittivity is 3.62. In our tests HSE06's electronic permittivity was 5% below the measured one in MnO, and 7 to 25% below PBEsol+U's in four oxides.", "The Born charges, as means over directions and each element's atoms, are 3.88 for Gd, 3.76 for Ge and −2.30 for O. A line's dipole needn't follow from the mean Born charges, since their principal values run from −3.01 to −1.36 for O.", "The remaining notes are on the crystal's structure and ground state.", "The crystal lies 7 meV per atom above another structure of this formula, one from the Materials Project in space group P2_1/c.", "The magnetic order is undecided, since the lowest states are too close to rank with confidence.", "The gap depends on the order: in r²SCAN and on the same k-points, another state, with opposed spins and no net moment, has a gap that is 0.06 eV wider."]}, "run_times": {"this_property": ["r²SCAN finite-difference Γ-point phonons with their ground state (32 atoms, 24 k-points, spin-polarised): 32 min on 16 vCPUs (AMD EPYC).", "r²SCAN single point with Berry-phase polarisation, 129 runs (32 atoms, 36 k-points, spin-polarised): 19 to 75 s each on 16 vCPUs, summing to 64 min.", "HSE06 single point (32 atoms, 6 k-points, spin-polarised): 34 s on 16 vCPUs (AMD EPYC).", "HSE06 DFPT permittivity and Born charges with their ground state (32 atoms, 6 k-points, spin-polarised): 17 min on 32 vCPUs (Intel Xeon).", "PBEsol single point (32 atoms, 24 k-points, spin-polarised): 65 s on 4 vCPUs (AMD EPYC).", "PBEsol single point (32 atoms, 90 k-points, spin-polarised): 74 s on 16 vCPUs (Intel Xeon).", "PBEsol single point with band energies, 2 runs (32 atoms, 90 k-points, spin-polarised): 50 s (bands at 33 k-points) and 83 s (bands at 78 k-points) on 16 vCPUs (AMD EPYC).", "PBEsol DFPT permittivity and Born charges with their ground state (32 atoms, 6 k-points, spin-polarised): 5.5 min on 16 vCPUs (Intel Xeon).", "PBEsol DFPT permittivity and Born charges with their ground state (32 atoms, 24 k-points, further k-points of its own for the field's response, spin-polarised): 1.9 min on 16 vCPUs (AMD EPYC).", "Together these used 38 vCPU-hours."]}}